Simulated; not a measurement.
{"formula": "BaNiO3", "space_group": "P6_3/mmc", "property": "point defect", "of": {"defect": "Ni on Ba's site"}, "method": {"name": "r²SCAN supercell at one k-point, searched from several starting structures in PBEsol, corrected for its size, and set against HSE06's band edges", "program": "VASP 6.6.1, with our DFT code for the band edges and the permittivity, and pydefect 0.10.1 for the correction", "known_error": "This sort of defect wasn't checked systematically, but donors' levels deeper than 0.1 eV were 0.4 eV from measured ones on average, and anion vacancies' 0.6 eV; formation energies were 0.5 eV off for Schottky and Frenkel pairs, nearly all in halides, and a like calculation of neutral oxygen vacancies was 0.8 eV off."}, "notes": ["Charges from +4 to −2 were calculated, in a supercell of 60 atoms whose images lie 9.6 Å apart. There, at one mean-value k-point, away from Γ, VASP relaxed 38 defect structures with PBEsol, and then, with r²SCAN, the best at each charge that the defect held. A relaxation stops, often at its first step in the second functional, once it is predicted to gain under 4 meV more in the first or 8 meV in the second, and that gain is counted. One that runs out of steps may have up to 50 meV left. The size correction (after Kumagai and Oba) uses a static permittivity of 12 to 103 by axis.", "Only the nearest neighbours are listed, so longer bonds may be left out. The host's Ni may turn high-spin beside a defect, which wasn't sought, so lower states may have been missed.", "The remaining notes are on the crystal's structure and ground state.", "The gap in r²SCAN is typically 20 to 30% too narrow, by our tests."], "caution": "Some of these results are doubtful; see the notes after them.", "structure": {"cell": {"a": 5.65, "c": 4.779}, "sites": [["Ba", "2c", "1/3", "2/3", 0.25], ["Ni", "2a", 0, 0, 0], ["O", "6h", 0.8533, 0.7066, 0.25]], "relaxed_in": "r²SCAN", "starting_structure": "a calculated one from the Materials Project"}, "values": {"stable_charges": null, "transition_levels": null, "formation_energy_with_fermi_level_at_valence_band_top_eV": null, "formation_energy_with_fermi_level_in_mid_gap_eV": null}, "ground_state": {"method": "r²SCAN", "program": "our DFT code", "energy_above_hull_meV_per_atom": 0, "magnetic_order": "none"}, "notes_on_the_results": {"notes": ["The band edges are HSE06's, by our DFT code, 3.3 eV apart. Aligned by the mean electrostatic potential, HSE06's valence-band top lies 1.19 eV below r²SCAN's, and its conduction-band bottom 0.45 eV above r²SCAN's, whose gap is 1.61 eV with the supercell's settings. Unless it is said below, a deep level stays put while those edges move, so its depth changes by that edge's shift.", "The defect's levels aren't settled, since at a charge of 0 and −2 the whole cell rearranged. Started from the same rearrangement, the perfect supercell gains nothing that matters in PBEsol, so the rearrangement is the defect's own, and reaches too far for this cell.", "The study goes on without counting those runs of the defect, so none of the numbers below is settled. As the Fermi level rises through the gap, the defect's charge goes from +1 to 0, then −1, then −2. (+1/0) lies 1.32 eV above the valence-band top and 1.93 eV below the conduction-band bottom. (0/−1) lies 2.24 eV above the valence-band top and 1.01 eV below the conduction-band bottom. (−1/−2) lies 2.72 eV above the valence-band top and 0.53 eV below the conduction-band bottom. But one of the defect's orbitals is on the border between those that move with their band edge and those that don't, which leaves its donor level (between 1.93 and 3.12 eV below the conduction-band bottom), its deepest level (between 1.01 and 1.32 eV from the nearer band edge) and its level (−1/−2) unsettled.", "At a charge of +1, with one unpaired electron and 59% of the atoms' spin on one Ni, it has 4 O at 1.89 Å, where Ba had 12 O at 2.83 to 3.01 Å (of which 8 O are now 3.24 to 4.40 Å away), and lies 1.7 Å off the site. At a charge of 0, with two unpaired electrons and 79% of the atoms' spin on one Ni, it has 4 O at 1.97 to 2.06 Å, where Ba had 12 O at 2.83 to 3.01 Å (of which 8 O are now 3.16 to 4.26 Å away), and lies 1.5 Å off the site. At a charge of −1, with one unpaired electron and 58% of the atoms' spin on two Ni, it has 4 O at 1.93 Å, where Ba had 12 O at 2.83 to 3.01 Å (of which 8 O are now 3.25 to 4.35 Å away), and lies 1.6 Å off the site. At a charge of −2, with two unpaired electrons and 69% of the atoms' spin on two Ni, it has 8 O at 1.87 to 3.12 Å, where Ba had 12 O at 2.83 to 3.01 Å (of which 4 O are now 3.75 to 3.96 Å away), and lies 1.2 Å off the site.", "Formation energy, not settled: 3.15 eV with the Fermi level in mid-gap (1.83 eV at the valence-band top and 1.61 eV at the conduction-band bottom), under the conditions of growth that favour the defect most, with chemical potentials, counted from the elements at 0 K, of −1.23 eV for Ni and −5.25 eV for Ba, in equilibrium with O₂ gas at 1000 K and 1 bar and solid NiO from the Materials Project. Under the conditions that favour it least, it costs 1.67 eV more.", "At a charge of +1 the defect can capture an electron from the conduction-band bottom, which frees 1.93 eV. Its luminescence isn't settled, since its level (+1/0) turns on whether one of its orbitals moves with a band edge, which is in doubt, so these numbers are only for information. The atoms then move, by 2.4 amu^½ Å in mass-weighted distance, and give 0.57 eV to phonons, so the emission peaks at 1.36 eV. Of that relaxation, 0.21 eV is the correction for the cell's size, mostly for the ions' polarisation beyond it. The motion and its forces are only those within the cell. By the forces that set off that motion, the phonons' mean energy is 46 meV, and so the Huang–Rhys factor is 12. That makes the band 0.38 eV wide at half its height in the cold, and 0.45 eV at 300 K. The two states' parabolas cross 0.80 eV up, which is the classical barrier to capture without light. Any error in HSE06's gap passes into these energies.", "At a charge of 0 and −2 at least one starting structure didn't settle, or rearranged the whole cell, and is left out. Where Ni has a partly filled d or f shell, its levels are less sure, since r²SCAN misplaces such a shell. The spin isn't settled, since with no unpaired electrons the charge of 0 lies only about 0.10 eV higher than with two. This method has missed carriers that trap themselves on low-spin Co in its oxides, so it may miss one on Ni here, and a level near a band edge may in truth be deeper.", "These further numbers aren't settled. States at a charge of 0 and −2 aren't counted, since the whole cell rearranged. If they are counted, then by r²SCAN's own states, at +2, +1, 0, −1 and −2, (0/−2) lies 1.07 eV below the conduction-band bottom, and the uncounted state at a charge of 0 misses being stable by 0.10 eV.", "The remaining notes are on the crystal's structure and ground state.", "The crystal's relaxation began in space group P6_3mc with 10 atoms in the primitive cell, and ended within 0.03 Å of the higher symmetry of space group P6_3/mmc."]}, "run_times": {"this_property": ["Our DFT code, r²SCAN single point (10 atoms, 80 k-points): 7 s on 4 vCPUs (AMD EPYC).", "Our DFT code, HSE06 single point with band energies (10 atoms, 80 k-points, bands at 2 k-points): 26 s on 16 vCPUs (AMD EPYC).", "Our DFT code, r²SCAN single point with band energies (10 atoms, 150 k-points, bands at 4 k-points): 11 s on 4 vCPUs (AMD EPYC).", "Our DFT code, r²SCAN DFPT Γ-point phonons, permittivity and Born charges with their ground state (10 atoms, 150 k-points, further k-points of its own for the field's response): 18 s on 16 vCPUs (AMD EPYC).", "Our DFT code, r²SCAN DFPT Γ-point phonons with their ground state (10 atoms, 576 k-points): 32 s on 16 vCPUs (AMD EPYC).", "pydefect, finite-size charge corrections, 36 runs: 2 to 3 s each on 4 vCPUs, summing to 85 s.", "Its runs, timed or not, include those on the perfect crystal, and any on an element, but not those behind its hull of competing phases."]}}